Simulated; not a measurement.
{"formula": "PbYSbI2", "space_group": "P3m1", "property": "relaxed structure and formation energy", "method": {"name": "r²SCAN+rVV10", "program": "dft", "known_error": "On layered crystals in our tests, it missed measured formation enthalpies by 0.08 eV per atom and volumes by 1.9% on average. Its competing phases and elements may have used any of our builds. Put on one zero, their energies agreed within 0.13 meV per atom in nine of ten, but about one magnetic run in fifty ended in another state."}, "notes": ["A learned potential took the relaxation's first steps, and DFT finished it. No distortion of lower symmetry was looked for, except any that an order of spins or orbitals brings, so the crystal may be unstable against one.", "The values with spin–orbit coupling rest on a further run, with no atom moved. All the others leave it out. In our tests on four compounds of Pb, formation energies lay 0.12 eV per atom below measured enthalpies on average without the coupling, and 0.03 below with it.", "The hull is built from a list of measured and predicted phases of these elements, in the same method. Most of those were relaxed by a learned potential and then loosely by DFT, which in a few left the potential's cell as it was.", "In our tests the cohesive energies of 22 transition metals missed by 0.4 eV per atom on average, and a compound carries its elements' errors in proportion.", "Without spin–orbit coupling, which lowers free atoms of Tl, Pb, Bi and Po, the cohesive energy is too high.", "A label such as I1 counts that element's sites, in the structure's order.", "Our list of phases has no other structure of this formula, so none was compared.", "Without spin–orbit coupling, the gap in r²SCAN+rVV10 of a compound of Pb, Bi or Po can be far wider than the real one, as it is in PbTe and Bi₂Te₃.", "With spin–orbit coupling a gap in r²SCAN+rVV10 is usually too narrow, so it needn't be nearer the real one than the gap without."], "structure": {"cell": {"a": 4.42, "c": 10.829}, "sites": [["Pb", "1a", 0, 0, 0], ["Y", "1b", "1/3", "2/3", 0.3311], ["Sb", "1c", "2/3", "1/3", 0.1788], ["I", "1a", 0, 0, 0.5054], ["I", "1b", "1/3", "2/3", 0.8127]], "relaxed_in": "r²SCAN+rVV10", "before_relaxation": {"source": "a calculated one from the Open Quantum Materials Database", "space_group": "P3m1", "cell": {"a": 4.456, "c": 11.454}, "sites": [["Pb", "1a", 0, 0, 0], ["Y", "1b", "1/3", "2/3", 0.3141], ["Sb", "1c", "2/3", "1/3", 0.1711], ["I", "1a", 0, 0, 0.48], ["I", "1b", "1/3", "2/3", 0.8227]]}}, "values": {"formation_energy_eV_per_atom": -0.996, "energy_above_hull_meV_per_atom": 72, "cohesive_energy_eV_per_atom": 3.63, "band_gap_eV": 1.29, "gap_is_direct": false, "least_direct_gap_eV": 2.0, "density_g_per_cm3": 6.09, "volume_Å3_per_atom": 36.64, "magnetic_order": "none", "formation_energy_with_spin_orbit_eV_per_atom": -0.949, "band_gap_with_spin_orbit_eV": 1.12, "least_direct_gap_with_spin_orbit_eV": 1.44, "dimensions_of_bonding": 2, "is_polar": true, "nearest_neighbours_Å": {"Y–Sb": 3.04, "Y–I": 3.17, "Pb–Sb": 3.2, "Pb–I": 3.26}, "neighbours": {"Pb": "3 Sb at 3.20 Å and 3 I at 3.26 Å", "Y": "3 Sb at 3.04 Å and 3 I at 3.17 Å", "Sb": "3 Y at 3.04 Å and 3 Pb at 3.20 Å", "I1": "3 Y at 3.17 Å", "I2": "3 Pb at 3.26 Å"}, "lowest_mixture_of_other_formulas": [{"formula": "YI3", "space_group": "R-3", "share_of_atoms": 0.533, "formation_energy_eV_per_atom": -1.624, "structure_is_from": "the Materials Project"}, {"formula": "Pb3Sb2", "space_group": "R-3m", "share_of_atoms": 0.333, "formation_energy_eV_per_atom": -0.044, "structure_is_from": "Alexandria"}, {"formula": "YSb", "space_group": "Fm-3m", "share_of_atoms": 0.133, "formation_energy_eV_per_atom": -1.405, "structure_is_from": "the Materials Project"}], "energy_above_that_mixture_meV_per_atom": 72}, "notes_on_the_results": {"notes": ["Through its 3 I, Pb shares corners with 6 Pb (Pb–I–Pb 85°). Through its 3 I, Y shares corners with 6 Y (Y–I–Y 88°). That count leaves out Sb.", "The strongest bonds, judged by their lengths, form layers, and the shortest contact between those is I–I at 4.19 Å.", "The formation energy is relative to fcc Pb, hcp Y (ferromagnetic in r²SCAN+rVV10, unlike the real metal; the moments lower that metal by about 40 meV per Y atom), rhombohedral Sb and solid I₂.", "No moments survive from a start with parallel spins.", "The band gap is indirect, from A to M. The least direct gap lies at A."]}, "run_times": {"relaxation_and_ground_state": ["The learned potential PET-MAD, first guess at the structure, which DFT may not use (5 atoms): 15 s on 4 vCPUs (AMD EPYC).", "r²SCAN+rVV10 single point, 2 runs (5 atoms, 50 k-points): 6 s and 14 s (spin-polarised) on 4 vCPUs (Intel Xeon).", "r²SCAN+rVV10 relaxation, 2 runs (5 atoms): 22 s (243 k-points, 4 steps) and 23 s (50 k-points, 7 steps) on 4 vCPUs (Intel Xeon).", "r²SCAN+rVV10 single point with band energies, 2 runs (5 atoms, 75 k-points): 11 s (bands at 12 k-points) and 20 s (bands at 59 k-points) on 4 vCPUs (Intel Xeon).", "r²SCAN+rVV10+SOC single point with band energies (5 atoms, 50 k-points, bands at 8 k-points): 16 s on 4 vCPUs (Intel Xeon).", "r²SCAN+rVV10+SOC single point with band energies (5 atoms, 50 k-points, with a search for the band edges over many further k-points): 6 s on 16 vCPUs (Intel Xeon).", "Together these used 10 vCPU-minutes."]}}